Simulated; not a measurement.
{"formula": "Cs2RbCr2Br7", "space_group": "I4/mmm", "property": "magnetic ground state among collinear orders", "method": {"name": "r²SCAN+U+rVV10 (U = 1 eV on Cr)", "program": "dft", "known_error": "On oxides and halides with a U in our tests, it told rightly whether a magnet has a net moment or is an antiferromagnet in 158 of 184, missed measured ordered moments by 0.3 μB on average, and gave an order to 10 of 11 that really have none. Its competing phases and elements may have used any of our builds. Put on one zero, their energies agreed within 0.13 meV per atom in nine of ten, but about one magnetic run in fifty ended in another state."}, "notes": ["The moments are spins alone, and a site's is that within a sphere whose radius is about 0.4 of its atom's shortest bond.", "A label such as Br1 counts that element's sites, in the structure's order.", "The polarisation is averaged over about 0.1 eV."], "caution": "Some of these results are doubtful; see the notes after them.", "structure": {"cell": {"a": 5.286, "c": 27.85}, "sites": [["Cs", "4e", 0, 0, 0.1815], ["Rb", "2a", 0, 0, 0], ["Cr", "4e", 0, 0, 0.4054], ["Br", "2b", 0, 0, 0.5], ["Br", "4e", 0, 0, 0.3107], ["Br", "8g", 0, 0.5, 0.0913]], "relaxed_in": "r²SCAN+U+rVV10 (U = 1 eV on Cr)", "starting_structure": "a calculated one from the Alexandria database"}, "values": {"magnetic_order": "ferromagnetic", "kind_of_order_is_decided_in_this_method": false, "net_moment_μB_per_formula_unit": 8.0, "magnetisation_T": 0.24, "site_moments_μB": {"Cr": 3.69, "Br1": -0.04}, "spin_polarisation_at_fermi_level_percent": 100, "whole_band_gap_of_the_insulating_spin_eV": 4.83, "list_of_orders": [{"order": "parallel spins", "energy_meV_per_magnetic_atom": 0}, {"order": "spins opposed in none of the Cr–Cr pairs at 5.25 Å, none at 5.30 Å and all at 9.39 Å", "energy_meV_per_magnetic_atom": 0.1}, {"order": "spins opposed in all of the Cr–Cr pairs at 5.25 Å, none at 5.30 Å and none at 9.39 Å", "energy_meV_per_magnetic_atom": 26}, {"order": "spins opposed in all of the Cr–Cr pairs at 5.25 Å, none at 5.30 Å and all at 9.39 Å", "energy_meV_per_magnetic_atom": 26}, {"order": "spins opposed in all of the Cr–Cr pairs at 5.25 Å, all at 5.30 Å and half at 9.39 Å", "energy_meV_per_magnetic_atom": 174}]}, "ground_state": {"method": "r²SCAN+U+rVV10", "program": "dft", "energy_above_hull_meV_per_atom": 26}, "notes_on_the_results": {"notes": ["By their coarse meshes of k-points, the list's energies can be several meV off.", "The magnetic order is undecided, since the lowest states are too close to rank with confidence. One of them has opposed spins and no net moment, and the values are for another. The pairs that Br bridges at over 140° are Cr–Br–Cr at 5.28 Å (176 to 180°).", "This is the lowest state found from nine collinear starts. The list's distances and energies, per Cr, are from rougher runs with fewer k-points, on the structure relaxed from parallel spins. With the two compared states relaxed and with the full k-points, the best other state lies 0.3 meV per Cr higher. The list leaves out further states, from +52 up.", "The Cr ions lie on a symmetry axis and, by a rough count from the net moment, may have their d level partly filled, and no run started from a Jahn–Teller distortion that alternates from ion to ion. So r²SCAN+U+rVV10 could have missed a gap that needs such a distortion, or an order of the orbitals or charges.", "The electrons with a U may settle in several states, and this is the lowest that a search found in this cell.", "It is a half-metal, with its gap in the minority spin.", "The crystal comes out as a metal with its U, which suits insulators: a U favours moments, and an order of charges or orbitals that would open a gap can be missed."]}}